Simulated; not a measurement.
{"formula": "Sb4O5Cl2", "space_group": "P2_1/c", "property": "lattice thermal conductivity", "of": {"temperature_K": 300}, "method": {"name": "harmonic phonons by finite displacements in r²SCAN+rVV10", "program": "Our DFT code for the forces and phonopy 4.13 for the interpolation, with our own scripts for the force constants and sums", "known_error": "In our tests of r²SCAN, 11 of 136 crystals with a measured structure had an imaginary mode, and in 7 crystals whose lowest mode was at 20i to 73i cm⁻¹, VASP's lay within 9 cm⁻¹ of it."}, "notes": ["Wavevectors q are in the reciprocal axes of the conventional cell.", "The values leave out spin–orbit coupling.", "The remaining notes are on the crystal's structure and ground state.", "The gap in r²SCAN+rVV10 is typically 20 to 30% too narrow, by our tests.", "With spin–orbit coupling a gap in r²SCAN+rVV10 is usually too narrow, so it needn't be nearer the real one than the gap without."], "caution": "Some of these results are doubtful; see the notes after them.", "structure": {"cell": {"a": 6.246, "b": 5.135, "c": 13.42, "beta": 98.51}, "sites": [["Sb", "4e", 0.1874, 0.223, 0.5536], ["Sb", "4e", 0.2074, 0.6143, 0.8001], ["O", "2a", 0, 0, 0], ["O", "4e", 0.0708, 0.0072, 0.4186], ["O", "4e", 0.0728, 0.1632, 0.2098], ["Cl", "4e", 0.4879, 0.2073, 0.885]], "relaxed_in": "r²SCAN+rVV10", "starting_structure": "a measured one from the Crystallography Open Database"}, "values": {"conductivity_W_per_m_K": null}, "ground_state": {"method": "r²SCAN+rVV10", "program": "our DFT code", "energy_above_hull_meV_per_atom": 0, "magnetic_order": "none"}, "notes_on_the_results": {"notes": ["No conductivity was calculated, since the Boltzmann equation needs every phonon to be real.", "There are imaginary modes at 1 of the 8 wavevectors that were calculated. The lowest calculated mode is 27i cm⁻¹ at q = (1/2, 0, 0). It has 58% of its kinetic energy on O, 23% on Sb and 19% on Cl. O moves furthest. So the crystal would distort at 0 K, unless zero-point motion prevents it. Heat can make such a structure stable, which harmonic phonons can't show."]}, "run_times": {"this_property": ["Our DFT code, r²SCAN+rVV10 single point, 159 runs: from 14 s (22 atoms, 64 k-points) to 50 s (44 atoms, 32 k-points) on 16 vCPUs, summing to 80 min.", "Our DFT code, r²SCAN DFPT permittivity and Born charges with their ground state (22 atoms, 24 k-points, further k-points of its own for the field's response): 33 s on 16 vCPUs (AMD EPYC).", "phonopy, phonon spectrum and thermal properties from given force constants (22 atoms): 5 s on 4 vCPUs (AMD EPYC).", "phonopy, phonon density of states from given force constants (22 atoms): 2 s on 4 vCPUs (AMD EPYC).", "Together these used 21 vCPU-hours."]}}